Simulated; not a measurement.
{"formula": "Sc4InSnC2", "space_group": "P-6m2", "property": "plasma frequency and Fermi velocity", "method": {"name": "r²SCAN", "program": "The DFT code and BoltzTraP2 26.3.1", "known_error": "In our tests on 28 metals, its plasma frequencies missed the measured ones by 13% in the median and were mostly too high, most of all in the magnets Fe and FeSn, at 1.7 and 2.6 times the measured."}, "notes": ["BoltzTraP2 interpolated the bands from 1897 irreducible k-points. The sums over the Fermi surface are at 300 K, without spin–orbit coupling. The plasma frequency is Drude's, unscreened. All electrons are taken to have one mean free path λ, which isn't calculated. Correlations that make electrons heavier are left out."], "values": {"plasma_frequency_eV": 4.36, "rms_fermi_velocity_1e5_m_per_s": 8.63, "resistivity_times_mean_free_path_1e-16_ohm_m2": 23.6, "lowest_plasma_frequency_eV": 0.3, "highest_plasma_frequency_eV": 5.33, "resistivity_times_mean_free_path_along_best_axis_1e-16_ohm_m2": 15.7, "resistivity_times_mean_free_path_along_worst_axis_1e-16_ohm_m2": null}, "structure": {"cell": {"a": 3.364, "c": 15.009}, "sites": [["Sc", "2g", 0, 0, 0.3332], ["Sc", "2h", "1/3", "2/3", 0.171], ["In", "1a", 0, 0, 0], ["Sn", "1d", "1/3", "2/3", 0.5], ["C", "2i", "2/3", "1/3", 0.2536]], "relaxed_in": "r²SCAN", "starting_structure": "a calculated one from the Open Quantum Materials Database"}, "ground_state": {"method": "r²SCAN", "program": "dft", "energy_above_hull_meV_per_atom": 3, "magnetic_order": "none"}, "notes_on_the_results": {"notes": ["The plasma frequency is 5.33 eV in the ab plane and 0.30 along c, with a root mean square of 4.36. On their own k-mesh, these sums have 0.18 states per eV and atom at the Fermi level.", "The resistivity times λ is 15.7 × 10⁻¹⁶ Ω m² in the ab plane and 3100 along c, with a harmonic mean of 23.6. A product of over 999 isn't given as a value, since it is only rough, and the k-mesh's noise can make it far too low."]}, "run_times": {"this_property": ["r²SCAN single point with band energies, 2 runs (8 atoms, 432 k-points): 16 s (bands at 48 k-points) and 22 s (bands at 126 k-points) on 4 vCPUs (AMD EPYC).", "r²SCAN single point with band energies, 7 runs (8 atoms, 432 k-points): from 12 s (bands at 300 k-points) to 38 s (bands at 1,897 k-points) on 16 vCPUs (AMD EPYC), summing to 2.1 min.", "BoltzTraP2, band interpolation and Boltzmann transport, 5 runs (8 atoms, 4 bands): from 6 s (48 irreducible k-points) to 33 s (1,897 irreducible k-points) on 4 vCPUs (AMD EPYC), summing to 63 s.", "Together these used 41 vCPU-minutes."]}}